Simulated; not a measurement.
{"formula": "La3Rh9P2", "space_group": "P-3m1", "property": "plasma frequency and Fermi velocity", "method": {"name": "r²SCAN", "program": "The DFT code and BoltzTraP2 26.3.1", "known_error": "In our tests on 28 metals, its plasma frequencies missed the measured ones by 13% in the median and were mostly too high, most of all in the magnets Fe and FeSn, at 1.7 and 2.6 times the measured."}, "notes": ["BoltzTraP2 interpolated the bands from 1676 irreducible k-points. The sums over the Fermi surface are at 300 K, without spin–orbit coupling. The plasma frequency is Drude's, unscreened. All electrons are taken to have one mean free path λ, which isn't calculated. Correlations that make electrons heavier are left out.", "These are the figures of the magnetic order that is given, and can change much with that order."], "caution": "The crystal's structure or ground state is in some doubt; see the notes after the results.", "structure": {"cell": {"a": 6.157, "c": 7.406}, "sites": [["La", "1a", 0, 0, 0], ["La", "2d", "1/3", "2/3", 0.337], ["Rh", "3e", 0.5, 0, 0], ["Rh", "6i", 0.1504, 0.8496, 0.655], ["P", "2d", "1/3", "2/3", 0.7972]], "relaxed_in": "r²SCAN", "starting_structure": "a calculated one from the Alexandria database"}, "values": {"plasma_frequency_eV": 2.67, "rms_fermi_velocity_1e5_m_per_s": 2.8, "resistivity_times_mean_free_path_1e-16_ohm_m2": 24.0, "lowest_plasma_frequency_eV": 2.31, "highest_plasma_frequency_eV": 2.83, "resistivity_times_mean_free_path_along_best_axis_1e-16_ohm_m2": 21.9, "resistivity_times_mean_free_path_along_worst_axis_1e-16_ohm_m2": 29.8, "spin_polarisation_of_current_percent": -21}, "ground_state": {"method": "r²SCAN", "program": "dft", "energy_above_hull_meV_per_atom": 12, "magnetic_order": "ferromagnetic", "kind_of_order_is_decided_in_this_method": false}, "notes_on_the_results": {"notes": ["The plasma frequency is 2.83 eV in the ab plane and 2.31 along c, with a root mean square of 2.67.", "The resistivity times λ is 21.9 × 10⁻¹⁶ Ω m² in the ab plane and 29.8 along c, with a harmonic mean of 24.0.", "The mean plasma frequency is 1.68 eV for the majority spin and 2.07 eV for the minority spin, which add in squares. In these sums the two spins have 0.22 and 0.38 states per eV and atom, with root-mean-square velocities of 2.93 and 2.73 × 10⁵ m/s. With one relaxation time, the current's spin polarisation is 21%, in favour of the minority spin.", "The remaining notes are on the crystal's structure and ground state.", "The magnetic order is undecided, since the lowest states are too close to rank with confidence. DFT often gives a metal weak moments that the real one lacks, so this one's may not be real."]}, "run_times": {"this_property": ["r²SCAN single point with band energies, 13 runs (14 atoms, 448 k-points, spin-polarised): from 26 s (bands at 55 k-points) to 68 s (bands at 320 k-points) on 16 vCPUs (AMD EPYC), summing to 11 min.", "BoltzTraP2, band interpolation and Boltzmann transport, 5 runs (14 atoms, 18 bands): from 5 s (238 irreducible k-points) to 27 s (1,676 irreducible k-points) on 4 vCPUs (AMD EPYC), summing to 54 s.", "Together these used 3.0 vCPU-hours."]}}